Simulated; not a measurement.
{"formula": "K3BiPu2Se6", "space_group": "C2/m", "property": "Bader charges", "method": {"name": "r²SCAN+rVV10, with Bader's analysis of the density", "program": "our DFT code", "known_error": "In our tests on over 100 crystals, our DFT code's and VASP's mean charges of an element differed by 0.01 e in the median, and by about 0.3 e at most, in perchlorates, where our DFT code's match a calculation with all the electrons."}, "notes": ["A Bader charge is not an oxidation state: in a salt it's usually smaller, and in an alloy it also counts how the atoms share the space.", "Our own script averages the atoms' charges, and gives any maximum of the density on a bond between two like atoms of a non-metal or metalloid to those atoms.", "The values leave out spin–orbit coupling.", "The remaining notes are on the crystal's structure and ground state.", "A partly filled 5f shell has several states in r²SCAN, and a calculation can end in one that is up to 0.1 eV per atom above the lowest, with another gap and another ranking of the magnetic orders.", "r²SCAN puts the filled 5f levels of plutonium too high and the empty ones too low, so the real gap may be much wider than r²SCAN's. The ground state leaves out spin–orbit coupling, which may narrow or close its gap.", "r²SCAN+rVV10 can choose the wrong magnetic order, or give one to a crystal that really has none."], "caution": "The crystal's structure or ground state is in some doubt; see the notes after the results.", "values": {"mean_charges_e": {"K": 0.8, "Bi": 1.2, "Pu": 1.74, "Se": -1.18}, "mean_basin_volumes_Å3": {"K": 21.5, "Bi": 24.0, "Pu": 21.9, "Se": 38.0}}, "structure": {"cell": {"a": 7.437, "b": 12.872, "c": 7.928, "beta": 108.23}, "sites": [["K", "2a", 0, 0, 0], ["K", "4g", 0, 0.335, 0], ["Bi", "2d", 0, 0.5, 0.5], ["Pu", "4h", 0, 0.1669, 0.5], ["Se", "4i", 0.2354, 0, 0.7117], ["Se", "8j", 0.2383, 0.3323, 0.7123]], "relaxed_in": "r²SCAN+rVV10", "starting_structure": "a calculated one from the Alexandria database"}, "ground_state": {"method": "r²SCAN+rVV10", "program": "our DFT code", "energy_above_hull_meV_per_atom": 0, "magnetic_order": "antiferromagnetic"}, "notes_on_the_results": {"notes": ["The remaining notes are on the crystal's structure and ground state.", "The ground state's moments on plutonium are the spins alone, without the orbital moments that spin–orbit coupling brings. The real moments on plutonium, and their order, may be quite different, or they may vanish.", "In its magnetic order, a distortion shifts atoms by up to 0.02 Å, which is averaged out in the structure that is given."]}, "run_times": {"this_property": ["Our DFT code, r²SCAN+rVV10 single point with Bader charges (48 atoms, 48 k-points, spin-polarised): 71 min on 16 vCPUs (Intel Xeon)."]}}